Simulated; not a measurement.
{"formula": "ZnFeSnO4", "space_group": "Imma", "property": "band gap and magnetic moments under pressure", "method": {"name": "r²SCAN+U (U = 2.5 eV on Fe), from cells of slightly less and more volume with the shape and atoms relaxed, at 0 K", "program": "dft", "known_error": "In our tests of r²SCAN on nine mostly stiff crystals without moments, the gap's dE/d ln V was on average 1.0 eV from the measured one and its dE/dP 7 meV per GPa, though a soft crystal's error per GPa can be many times that, and those tests say nothing of a magnet's slopes."}, "notes": ["The slopes leave out spin–orbit coupling, which can change them.", "The remaining notes are on the crystal's structure and ground state.", "In our tests on oxides, the gap in r²SCAN with a U missed measured ones by 0.5 eV on average, and was about as often too wide as too narrow.", "r²SCAN+U can choose the wrong magnetic order, or give one to a crystal that really has none."], "caution": "The crystal's structure or ground state is in some doubt; see the notes after the results.", "values": {"gap_slope_with_pressure_meV_per_GPa": 18.3, "gap_slope_with_log_volume_eV": -2.89, "least_direct_gap_slope_with_log_volume_eV": -2.79, "log_moment_slope_with_log_volume": 0.07, "hydrostatic_bulk_modulus_GPa": 158}, "structure": {"cell": {"a": 5.964, "b": 6.271, "c": 8.805}, "sites": [["Zn", "4e", 0, 0.25, 0.6419], ["Fe", "4c", 0.25, 0.25, 0.25], ["Sn", "4a", 0, 0, 0], ["O", "8h", 0, 0.0118, 0.232], ["O", "8i", 0.2343, 0.25, 0.0005]], "relaxed_in": "r²SCAN+U (U = 2.5 eV on Fe)", "starting_structure": "a calculated one from the Alexandria database"}, "ground_state": {"method": "r²SCAN+U", "program": "dft", "energy_above_hull_meV_per_atom": 1, "band_gap_eV": 0.46, "band_gap_with_spin_orbit_eV": 0.46, "magnetic_order": "antiferromagnetic"}, "notes_on_the_results": {"notes": ["With 2% less and more volume (steps of 0.02 in ln V), and the shape and atoms relaxed, in the same magnetic order, the pressure changes by +3.31 and −3.02 GPa, which is a bulk modulus of 158 GPa. Each 1% of volume changes a by 0.43%, b by 0.24% and c by 0.33%.", "The r²SCAN+U gap changes by +60 meV when squeezed and by −56 meV when stretched, so dE/d ln V is −2.89 eV and dE/dP is 18.3 meV per GPa.", "The least direct gap changes by +58 meV when squeezed and by −54 meV when stretched, so its dE/d ln V is −2.79 eV and its dE/dP is 17.6 meV per GPa.", "The integral of the spin density's size, which is 0.56 μB per atom, changes by −0.14% when squeezed and by +0.14% when stretched, so d ln m/d ln V is 0.07.", "The remaining notes are on the crystal's structure and ground state.", "The lowest calculated mixture of competing phases rests on the fitted energy of Fe, with which that metal's compounds are usually off by 0.1 eV for each of its atoms, and seldom by over 0.3. Alloys and other metal-rich compounds of Fe are left out in r²SCAN+U, and one of them might lower the mixture."]}, "run_times": {"this_property": ["r²SCAN+U relaxation in a fixed cell, 6 runs (28 atoms, 120 k-points, spin-polarised): from 26 s (2 steps) to 55 s (5 steps) on 16 vCPUs (AMD EPYC), summing to 3.9 min.", "r²SCAN+U single point with band energies, 3 runs (28 atoms, 120 k-points, bands at 48 k-points, spin-polarised): 26 to 39 s each on 16 vCPUs (AMD EPYC), summing to 92 s.", "Together these used 86 vCPU-minutes."]}}